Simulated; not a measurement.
{"formula": "Ag2FeGeS4", "space_group": "I-42m", "property": "effective masses", "method": {"name": "r²SCAN without spin–orbit coupling or phonons, as the bare bands' conductivity masses, averaged over each edge's carriers at 300 K", "program": "The DFT code and BoltzTraP2 26.3.1"}, "notes": ["A carrier's mass is the harmonic mean over directions.", "The distance to the next band is the least at one k-point, among the states within 0.1 eV of the edge.", "The masses are averaged over magnetic domains.", "The moments are held in their order, which a real crystal may have lost at 300 K. Another order, even of nearly the same energy, can halve or double a heavy mass.", "The remaining notes are on the crystal's structure and ground state.", "r²SCAN can choose the wrong magnetic order, or give one to a crystal that really has none."], "caution": "Some of these results are doubtful; see the notes after them.", "structure": {"cell": {"a": 5.372, "c": 11.851}, "sites": [["Ag", "4d", 0, 0.5, 0.25], ["Fe", "2a", 0, 0, 0], ["Ge", "2b", 0, 0, 0.5], ["S", "8i", 0.2436, 0.2436, 0.3919]], "relaxed_in": "r²SCAN", "starting_structure": "a calculated one from the Open Quantum Materials Database"}, "values": {"electron_mass_mₑ": 3.9, "electron_masses_by_direction_mₑ": {"in the ab plane": 3.9, "along c": 4.0}, "electron_density_of_states_mass_mₑ": 4.4, "effective_density_of_conduction_states_at_300_K_per_cm3": 2.3e+20, "distance_to_the_next_conduction_band_of_its_spin_eV": 0.16, "hole_mass_mₑ": 4.1, "hole_masses_by_direction_mₑ": {"in the ab plane": 3.2, "along c": 9.8}, "hole_density_of_states_mass_mₑ": 7.2, "effective_density_of_valence_states_at_300_K_per_cm3": 4.9e+20, "distance_to_the_next_valence_band_of_its_spin_eV": 0.42}, "ground_state": {"method": "r²SCAN", "program": "dft", "energy_above_hull_meV_per_atom": 14, "magnetic_order": "antiferromagnetic"}, "notes_on_the_results": {"notes": ["HSE06 puts a band edge in another valley, so the masses may differ from these.", "The gap of these bands, 0.89 eV, is well under HSE06's, 2.17, but HSE06 can overstate the gaps of such compounds, so either may be the nearer.", "The magnetic cell is twice as large as the crystal's primitive cell. That folds the bands, so the next band can be the same one, brought from another wavevector.", "The remaining notes are on the crystal's structure and ground state.", "Without a U, the gap in r²SCAN of a compound with moments on an open d shell can be several times too narrow."], "on_the_method": {"known_error": "We have no test on magnets or on bands as narrow as its electrons' and holes', whose masses depend strongly on the functional, and whose real carriers often hop as small polarons."}}, "run_times": {"this_property": ["r²SCAN single point with band energies, 6 runs (16 atoms, 128 k-points, spin-polarised): from 17 s (bands at 1 k-point) to 2.1 min (bands at 320 k-points) on 16 vCPUs (AMD EPYC), summing to 8.1 min.", "BoltzTraP2, band interpolation and Boltzmann transport (16 atoms, 10 bands, 564 irreducible k-points): 7 s on 4 vCPUs (AMD EPYC).", "Together these used 2.2 vCPU-hours."]}}